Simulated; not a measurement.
{"material": "R-3c AlF₃(01-12) on Fm-3m Ni(100)", "what": "A dielectric film's permittivity, and the inverse capacitance of its ideal interface, calculated in r²SCAN+rVV10", "check_against_measurements": "The interface capacitance from this method failed its check against measurements, so it is only an ideal, abrupt interface's and shouldn't be taken for a real device's. On six measured capacitors it did worse than guessing, being about 60 m²/F too low for two of amorphous Al₂O₃, for which sapphire stood in, and from 7 too low to 9 too high for the others. The permittivities were far better than guessing, but also missed the bars that were set beforehand: the static one through a few crystals with soft modes, and the electronic one narrowly.", "cell": {"method": "Both lattices are from r²SCAN+rVV10 in VASP, and the electrode is strained to fit the film. This is the pair's smallest fit, whose faces needn't be those that would grow. The learned potential PET-MAD, with D3's dispersion, relaxed 32 placings and chose the endings and how the two lie. The potential has no spin, so it held the electrode rigid, with stand-ins for any Fe or Co. r²SCAN+rVV10 in our DFT code then relaxed the stack to 0.01 eV/Å, within any symmetry that it nearly had, and with the electrode's last 3 Å held where that potential left it. In DFT the electrode started as a ferromagnet. It wasn't searched for unstable modes, and nothing tests whether the two would react.", "film": {"bulk_lattice_lengths_A": [4.795, 4.795, 12.48], "atoms": 56, "thickness_between_outer_atoms_A": 24.2, "plane_at_the_interface_before_relaxing": "1 F"}, "electrode": {"bulk_lattice_lengths_A": [3.469, 3.469, 3.469], "atoms": 24, "thickness_between_outer_atoms_A": 8.7, "plane_at_the_interface_before_relaxing": "4 Ni", "strain_in_the_plane": "+1.9% and −2.3%"}, "shortest_distance_across": "2.06 Å, from the electrode's Ni to the film's F"}, "definitions": "The permittivity is along the film's normal. For a film of thickness t, 1/C per area is t/(ε ε₀) plus this one interface's inverse capacitance, and a capacitor's other interface adds its own. t counts from where the film would begin if all its atoms had the density of its middle, and each Å by which that plane is moved into the film adds 11.29/ε m²/F. A negative value only means that the film acts thinner than t. The added oxide thickness is the same quantity in Å of SiO₂. The electrode's imperfect screening is included. A small part of that, the Fermi level's rise within its bands, was worked out from its levels outside the program. Here t counts from 1.61 Å above the electrode's highest atom. Our DFT code's own output counts t from the input's dielectric_boundary, midway between the two sides, and lacks that small part, so it prints another value.", "with_relaxed_ions": {"method": "r²SCAN+rVV10, on 6×5 k-points with 0.15 eV of Gaussian smearing. A charged sheet over the film draws in 3×10¹² electrons per cm², and the values come from a straight line through the potential's change in the film. The ions relax in its field, at 0 K, with the film free along its normal and in shear but clamped in its plane. Constant forces cancel those that the first relaxation left.", "program": "Our DFT code (PAW, 500 eV)", "known_error": "The permittivity was a median of 4% from measurements at room temperature, on 39 crystals, but four of the five measured above 30 came out 18 to 110% too high. The inverse capacitance failed its check, and in trials on about 40 stacks a thicker film, a tighter relaxation or an electrode's finer k-mesh moved it by up to 0.8 m²/F, but for one that then fell into another structure.", "warnings": ["Some of these results are doubtful; see the notes after them."], "moment_of_the_cell_bohr_magnetons": 18.0, "errors_from_the_lines_bend_and_any_leak_alone": {"permittivity": 0.02, "inverse_capacitance_m2_per_F": 0.1}, "static_permittivity": 4.87, "inverse_interface_capacitance_m2_per_F": -8.9, "added_oxide_thickness_A": -3.1, "notes_on_the_results": {"warnings": ["Relaxing the ions changes the inverse capacitance by 8 m²/F. So large a step can come from a soft shift of the whole film, which depends on this cell's own bonding."]}}, "with_frozen_ions": {"method": "r²SCAN+rVV10, on 6×5 k-points with 0.15 eV of Gaussian smearing. A charged sheet over the film draws in 3×10¹² electrons per cm², and the values come from a straight line through the potential's change in the film. The ions are frozen.", "program": "Our DFT code (PAW, 500 eV)", "known_error": "The permittivity was 5% too high on average, against 36 measured crystals. This inverse capacitance wasn't compared with measurements. A k-mesh twice as fine moved it by up to 0.3 m²/F on ten electrodes. VASP repeated it within 0.5 on five of the six stacks that had a value in both codes.", "moment_of_the_cell_bohr_magnetons": 18.0, "errors_from_the_lines_bend_and_any_leak_alone": {"permittivity": 0.0007, "inverse_capacitance_m2_per_F": 0.03}, "electronic_permittivity": 1.98, "inverse_interface_capacitance_m2_per_F": -1.2, "added_oxide_thickness_A": -0.4}, "bulk_crystal": {"method": "The dielectric response of the film's bulk crystal in r²SCAN+rVV10, along the film's normal, at 0 K and in a fixed cell", "program": "our DFT code", "known_error": "Against measurements, the electronic value was 5% too high on average (41 crystals). The static one was a median of 5% off (43), but up to 60% too high where a mode is soft, and over three times too high in rutile.", "pressure_at_this_lattice_GPa": 0.3, "static_permittivity": 4.84, "electronic_permittivity": 1.98}, "structure": {"about": "As relaxed above. The first 56 atoms are the film's.", "cell_in_the_plane_A": [[4.795, 0.0], [0.0, 4.997]], "symbols": "F F F Al Al F F F F F F Al Al F F F F F F Al Al F F F F F F Al Al F F F F F F Al Al F F F F F F Al Al F F F F F F Al Al F F F Ni Ni Ni Ni Ni Ni Ni Ni Ni Ni Ni Ni Ni Ni Ni Ni Ni Ni Ni Ni Ni Ni Ni Ni", "positions_A": "2.88 3.80 40.56; 4.87 4.78 39.19; 4.47 2.24 39.23; 3.39 3.71 38.98; 5.76 1.19 38.64; 2.00 2.60 38.50; 2.41 0.20 38.49; 5.22 1.12 36.99; 3.84 3.61 37.14; 2.41 2.03 35.70; 1.93 4.54 35.70; 0.97 1.02 35.29; 3.38 3.52 35.39; 4.33 4.99 34.97; 4.81 2.51 34.98; 2.88 3.41 33.63; 1.48 0.92 33.59; 4.81 4.33 32.23; 4.32 1.83 32.24; 3.37 3.31 31.90; 5.76 0.81 31.87; 1.92 2.30 31.53; 2.41 4.80 31.53; 5.27 0.71 30.14; 3.85 3.21 30.16; 2.42 1.62 28.78; 1.92 4.12 28.77; 5.77 0.61 28.42; 3.37 3.11 28.43; 4.32 4.60 28.07; 4.81 2.10 28.07; 2.88 3.01 26.69; 1.46 0.51 26.69; 4.81 3.92 25.31; 4.32 1.42 25.31; 3.37 2.91 24.96; 5.77 0.41 24.96; 1.92 1.90 24.61; 2.42 4.40 24.61; 5.28 0.31 23.23; 3.86 2.81 23.23; 2.42 1.22 21.85; 1.92 3.72 21.85; 0.97 0.21 21.50; 3.37 2.71 21.50; 4.32 4.20 21.15; 4.82 1.70 21.15; 2.90 2.61 19.76; 1.45 0.11 19.78; 4.80 3.56 18.33; 4.31 1.01 18.35; 3.35 2.52 18.01; 0.97 0.03 18.05; 1.88 1.51 17.71; 2.38 4.01 17.69; 3.81 2.41 16.35; 1.47 1.15 6.00; 0.27 2.40 7.74; 1.47 1.15 9.49; 0.27 2.40 11.23; 1.46 1.15 12.95; 0.32 2.40 14.70; 3.87 1.15 6.00; 2.67 2.40 7.74; 3.86 1.15 9.48; 2.67 2.40 11.23; 3.87 1.14 12.98; 2.61 2.40 14.67; 1.47 3.65 6.00; 0.27 4.90 7.74; 1.47 3.65 9.49; 0.26 4.90 11.21; 1.46 3.65 12.95; 0.29 4.90 14.66; 3.87 3.65 6.00; 2.67 4.90 7.74; 3.86 3.64 9.48; 2.67 4.90 11.21; 3.87 3.66 12.99; 2.65 4.90 14.62"}, "run_times": ["structure search with the learned potential PET-MAD and D3 (80 atoms): 171 s on 16 vCPUs (Intel Xeon).", "r²SCAN+rVV10 relaxation of the stack in our DFT code (80 atoms): 1,384 s on 16 vCPUs (AMD EPYC).", "r²SCAN+rVV10 gating of the stack with frozen ions in our DFT code (80 atoms): 1,502 s on 16 vCPUs (AMD EPYC).", "r²SCAN+rVV10 gating of the stack with relaxed ions in our DFT code (80 atoms): 1,929 s on 32 vCPUs (AMD EPYC).", "r²SCAN+rVV10 dielectric response of the bulk crystal in our DFT code (8 atoms): 24 s on 16 vCPUs (AMD EPYC)."]}